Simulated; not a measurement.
{"formula": "Bi3In5S12", "space_group": "C2/m", "property": "surface energy and band edges", "of": {"face": "(2 0 -1)", "terminations": ["half a plane of S, with Bi at 0.25 Å, S at 0.47 Å and In at 0.74 Å beneath it as cut", "half a plane of S, with S at 0.33 Å and In at 0.59 Å beneath it as cut"]}, "method": {"name": "r²SCAN on a slab", "program": "dft"}, "notes": ["The cut leaves half of one plane on each side, and a face that ends in a whole plane can have very different values.", "The slab's two sides differ, so its energy and stress are their means, and any pair of numbers is in the order of the terminations.", "The slab is bare and stoichiometric. A learned potential (PET-OMat) chose its cut.", "The values leave out spin–orbit coupling.", "The remaining notes are on the crystal's structure and ground state.", "With spin–orbit coupling a gap in r²SCAN is usually too narrow, so it needn't be nearer the real one than the gap without."], "caution": "Some of these results are doubtful; see the notes after them.", "values": {"mean_surface_energy_J_per_m2": null, "ionisation_energy_eV": null, "electron_affinity_eV": null}, "structure": {"cell": {"a": 33.423, "b": 3.892, "c": 14.464, "beta": 90.36}, "sites": [["Bi", "4i", 0.1344, 0, 0.4855], ["Bi", "4i", 0.3228, 0, 0.7699], ["Bi", "4i", 0.447, 0, 0.2902], ["In", "2a", 0, 0, 0], ["In", "2c", 0, 0, 0.5], ["In", "4i", 0.0698, 0, 0.22], ["In", "4i", 0.2179, 0, 0.9161], ["In", "4i", 0.3264, 0, 0.2799], ["In", "4i", 0.4022, 0, 0.0059], ["S", "4i", 0.0057, 0, 0.3187], ["S", "4i", 0.0621, 0, 0.9013], ["S", "4i", 0.1144, 0, 0.6816], ["S", "4i", 0.1251, 0, 0.1028], ["S", "4i", 0.193, 0, 0.3482], ["S", "4i", 0.2217, 0, 0.7372], ["S", "4i", 0.2277, 0, 0.0902], ["S", "4i", 0.3185, 0, 0.4591], ["S", "4i", 0.3376, 0, 0.1016], ["S", "4i", 0.397, 0, 0.6897], ["S", "4i", 0.4472, 0, 0.4729], ["S", "4i", 0.4661, 0, 0.8947]], "relaxed_in": "r²SCAN", "starting_structure": "a calculated one from the Materials Project", "slab": {"atoms": 160, "thickness_A": 21.9, "surface_cell": {"a": 7.78, "b": 22.12, "gamma": 85.0}}}, "ground_state": {"method": "r²SCAN", "program": "dft", "energy_above_hull_meV_per_atom": 10, "magnetic_order": "none"}, "notes_on_the_results": {"notes": ["As cut, the slab has an electric field inside, from a polar cut or from charge that passes between its sides, and it wasn't relaxed. Another termination of this face needn't have one. Such a field tilts a slab's levels, and makes its energy depend on its thickness. So its figures are unreliable, and none is given as a value.", "The cut breaks 5.2 In–S (2.52 to 2.68 Å) and 1.2 Bi–S (2.80 Å) bonds per nm², besides 7.0 Bi–S (3.19 to 3.41 Å) contacts, for the two new faces together.", "The remaining notes are on the crystal's structure and ground state.", "The ground state's band edges weren't searched for again with spin–orbit coupling, so its gap with that may be too wide.", "Spin–orbit coupling narrows the gap in r²SCAN little, if at all. In our tests on such compounds of Pb, Bi or Po, that gap was typically 20 to 30% narrower than HSE06's, which may itself be too wide."], "on_the_method": {"known_error": "None applies, since it gives no value."}}, "run_times": {"this_property": ["The learned potential PET-OMat, first guess at the structure, which DFT may not use (40 atoms): 9 s on 4 vCPUs (AMD EPYC).", "The learned potential PET-OMat, screening and relaxations of candidate slabs, 4 runs (at most 128 atoms): from 98 s (1 face) to 7.9 min (12 faces) on 16 vCPUs (AMD EPYC), summing to 17 min.", "r²SCAN relaxation in a fixed cell, 6 runs (cell with vacuum): from 26 s (40 atoms, 10 k-points, 6 steps) to 2.5 min (160 atoms, 3 k-points, 9 steps) on 16 vCPUs, summing to 8.2 min.", "r²SCAN single point, 22 runs: from 17 s (40 atoms, 18 k-points) to 13 min (160 atoms, 21 k-points, cell with vacuum) on 16 vCPUs (AMD EPYC), summing to 43 min.", "r²SCAN single point (40 atoms, 4 k-points, cell with vacuum): 21 s on 4 vCPUs (AMD EPYC).", "r²SCAN single point with band energies, 4 runs: from 19 s (40 atoms, 20 k-points, bands at 1 k-point) to 3.8 min (160 atoms, 3 k-points, bands at 11 k-points, cell with vacuum) on 16 vCPUs (AMD EPYC), summing to 9.4 min.", "HSE06 single point with band energies (40 atoms, 10 k-points, bands at 4 k-points): 73 s on 32 vCPUs (AMD EPYC).", "HSE06 single point (40 atoms, 4 k-points, cell with vacuum): 8.0 min on 16 vCPUs (AMD EPYC).", "HSE06 single point (80 atoms, 2 k-points, cell with vacuum): 1.9 h on 32 vCPUs (Intel Xeon).", "HSE06 single point, unfinished (80 atoms, 5 k-points, cell with vacuum): 5.0 h on 32 vCPUs (Intel Xeon).", "Together these used 245 vCPU-hours.", "These runs were for 6 cuts of its faces together."]}}